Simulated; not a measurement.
{"formula": "RbLiTlCl3", "space_group": "P2_1/m", "property": "band gap", "method": {"name": "HSE06, without phonons or spin–orbit coupling, but for the values that name the coupling", "program": "dft", "known_error": "In our tests on ten halides of Tl or Pb, HSE06 without spin–orbit coupling missed the measured gap by 0.3 eV on average, either way."}, "notes": ["HSE06's band edges were sought on its k-mesh, at points where the ground state's bands lie at or near their edges, and where its own levels pointed to a narrower gap. So a place that symmetry doesn't fix is usually taken from those bands, and is only rough.", "The change that spin–orbit coupling makes to the gap is from HSE06 made self-consistent with it.", "In our tests on five halides of Tl or Pb, HSE06's gap with the coupling was 0.4 to 1.0 eV narrower than the measured one.", "Coordinates of k are in the reciprocal axes of the conventional cell."], "values": {"band_gap_eV": 4.74, "gap_type": "indirect, but nearly direct", "valence_top_at": "near k = (0, 0.17, 0)", "conduction_bottom_at": "zone-boundary point k = (0.5, 0, −0.5)", "least_direct_gap_eV": 4.75, "least_direct_gap_at": "zone-boundary point k = (0.5, 0, −0.5)", "band_gap_with_spin_orbit_eV": 4.57, "least_direct_gap_with_spin_orbit_eV": 4.58}, "structure": {"cell": {"a": 9.321, "b": 4.16, "c": 9.667, "beta": 94.65}, "sites": [["Rb", "2e", 0.1877, 0.25, 0.147], ["Li", "2e", 0.591, 0.25, 0.0933], ["Tl", "2e", 0.1891, 0.25, 0.6226], ["Cl", "2e", 0.519, 0.25, 0.8496], ["Cl", "2e", 0.8377, 0.25, 0.1205], ["Cl", "2e", 0.8744, 0.25, 0.6127]], "relaxed_in": "r²SCAN+rVV10", "starting_structure": "a calculated one from the Alexandria database"}, "ground_state": {"method": "r²SCAN+rVV10", "program": "dft", "energy_above_hull_meV_per_atom": 46, "band_gap_eV": 4.14, "band_gap_with_spin_orbit_eV": 3.97, "magnetic_order": "none"}, "run_times": {"this_property": ["HSE06 single point with band energies, 2 runs (12 atoms): 8 s (12 k-points, bands at 2 k-points) and 17 s (18 k-points, bands at 7 k-points) on 16 vCPUs.", "HSE06+SOC single point with band energies (12 atoms, 12 k-points, bands at 2 k-points): 97 s on 16 vCPUs (Intel Xeon).", "Together these used 33 vCPU-minutes."]}}